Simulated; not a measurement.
{"formula": "Ba6Au5As", "space_group": "Immm", "property": "Bader charges", "method": {"name": "r²SCAN, with Bader's analysis of the density", "program": "our DFT code", "known_error": "In our tests on over 100 crystals, our DFT code's and VASP's mean charges of an element differed by 0.01 e in the median, and by about 0.3 e at most, in perchlorates, where our DFT code's match a calculation with all the electrons."}, "notes": ["Sites are numbered by element in the order of the structure's list, and are given only where an element's atoms differ by 0.05 e or more.", "A Bader charge is not an oxidation state: in a salt it's usually smaller, and in an alloy it also counts how the atoms share the space.", "Our own script averages the atoms' charges, and gives any maximum of the density on a bond between two like atoms of a non-metal or metalloid to those atoms.", "Electrons between the atoms, as in an electride, count as an atom's unless the density has a maximum there.", "The values leave out spin–orbit coupling."], "structure": {"cell": {"a": 5.624, "b": 7.98, "c": 17.036}, "sites": [["Ba", "4g", 0, 0.258, 0], ["Ba", "8l", 0, 0.2469, 0.3361], ["Au", "2b", 0, 0.5, 0.5], ["Au", "4i", 0, 0, 0.1671], ["Au", "4j", 0.5, 0, 0.3257], ["As", "2c", 0.5, 0.5, 0]], "relaxed_in": "r²SCAN", "starting_structure": "a calculated one from the Alexandria database"}, "values": {"mean_charges_e": {"Ba": 1.26, "Au": -1.18, "As": -1.67}, "charges_of_unlike_sites_e": {"Au1": -1.17, "Au2": -1.21, "Au3": -1.14}, "mean_basin_volumes_Å3": {"Ba": 27.4, "Au": 36.1, "As": 37.7}}, "ground_state": {"method": "r²SCAN", "program": "our DFT code", "energy_above_hull_meV_per_atom": 43, "magnetic_order": "none"}, "run_times": {"this_property": ["Our DFT code, r²SCAN single point with Bader charges (12 atoms, 243 k-points): 17 s on 16 vCPUs (AMD EPYC)."]}}